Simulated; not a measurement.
{"molecule": "TeH(OMe)", "what": "The cross section and rate for the ionisation of hydrido(methoxo)tellurium by electrons, with its polarisability, in the gas", "formula": "CH4OTe", "ligands": {"OMe": "methoxo"}, "about": "Each species is calculated as one molecule in vacuum, in its lowest form found. Molecules are chosen to fill series, and some have never been made.", "series": ["The ions of MH(OMe), in the gas", "The ions of Te(OMe)X, in the gas", "The ions of TeHX, in the gas", "The ions of TeH₂₋ₙ(OMe)ₙ, in the gas"], "method": {"structure": "The lowest form found of the neutral, a singlet, from starts that the learned potential OrbMol-v2 proposed. It was relaxed in ωB97X-D3(BJ), in PySCF.", "cross_section": "The binary-encounter-Bethe (BEB) model of Kim and Rudd (Phys. Rev. A 50, 3954), a formula with no fitted constant, on the binding and kinetic energies of Hartree–Fock orbitals from PySCF 2.15.1. Those are in def2-TZVP. The level with the largest share (93%) of the orbital that ωB97X-D3(BJ)'s ion lacks is moved to ωB97M-V's vertical ionisation energy, as is any that lies above that, and the others keep Hartree–Fock's energies, which are often too deep. The rates depend strongly on those levels, so they're rougher than the peak. It's the total over all the ions that a collision gives, but leaves out excitation followed by autoionisation. Orbitals of like energies are listed together. Atoms beyond Ne have that basis uncontracted, and SBKJC core potentials, after Huo and Kim (Chem. Phys. Lett. 319, 576). Ionisation from those cores is left out.", "on_G₀W₀'s_levels": "The same sum, on ωB97X-D3(BJ)'s orbitals in that basis, with their binding energies from PySCF's G₀W₀ (density-fitted, by analytic continuation), and with no level moved. Each estimates a band of the photoelectron spectrum, without spin–orbit coupling, though beyond about 20 eV a real band often breaks up into satellites. Levels that DFT puts deeper than 40 eV only keep DFT's energies, and are marked so. A level's make-up is Löwdin's, in the free atoms' orbitals.", "dipole_and_polarisability": "ωB97M-V without its VV10 term, in PySCF, with all electrons in x2c-TZVPPall and diffuse functions. The polarisability is the electronic part alone, from the dipole in small static fields."}, "checks_against_measurements": ["On 13 measured peak cross sections of main-group molecules (etchants, CO2 and halides of Si, Ga, Ge and Sn), BEB on Hartree–Fock's levels is off by a mean of 1.54 Å² (20.6%), and it misses the limits that were set beforehand (20% in values, 50% in their differences, and 85% of those with the right sign). Its mean signed error is -9.8%, and its largest is 3.71 Å². Its differences between related molecules are 38% off, and 10 of the 11 that are clearly not zero have the right sign. On those 13, BEB on G₀W₀'s levels is off by 22.7%, and misses the limits too. On 7 more (alcohols, oxides of nitrogen and C2H2), which are too few to judge, the two are off by 12.5% and 20.6%, or 16.1% and 19.5% with a rough value for SiMe4.", "The rates, and the cross sections away from the peak, aren't checked.", "On 240 measured photoelectron bands up to 20 eV, of 50 small closed-shell molecules with no metal (matched in order), G₀W₀ is off by a mean of 0.24 eV (1.6%) and at most 1.0 eV, which passes the limit of 3% that was set beforehand. On 58 measured first bands of closed shells, many with heavy atoms, G₀W₀ is off by a mean of 0.15 eV (1.3%) and at most 0.5 eV, which passes the limit of 3% that was set beforehand. Radicals' aren't checked.", "On 16 measured polarisabilities (of hydrides, halides, three metallocenes and OsO4), ωB97M-V is off by a mean of 0.31 Å³ (3.6%), which passes the limit of 6% that was set beforehand, as do its trends. It had no case like this one, so this counts as unchecked."], "vertical_ionisation_energy_eV": {"ωB97M-V": 8.65, "PBE0-D3(BJ)": 8.58, "r²SCAN-D4": 8.52, "B2GP-PLYP-D3(BJ)": 8.57, "CCSD(T)": 8.64}, "Hartree–Fock_orbitals_[binding_eV,kinetic_eV,electrons]": [[8.5, 14.5, 2, "moved to the ionisation energy"], [11.6, 34.2, 2], [12.6, 46.3, 2], [13.4, 31.5, 2], [16.3, 45.6, 2], [16.8, 31.5, 2], [17.2, 34.4, 2], [22.0, 21.0, 2], [25.2, 38.0, 2], [36.4, 68.0, 2], [306.8, 436.0, 2], [559.5, 794.5, 2]], "BEB_cross_section_Å²": {"10 eV": 0.391, "12 eV": 0.981, "15 eV": 2.16, "20 eV": 4.16, "30 eV": 6.99, "50 eV": 9.12, "70 eV": 9.45, "100 eV": 9.04, "200 eV": 7.03, "500 eV": 4.07, "1000 eV": 2.45}, "its_peak": {"eV": 68, "Å²": 9.45}, "BEB_rate_coefficient_for_Maxwellian_electrons_m³_per_s": {"kT = 2 eV": {"value": 5e-16, "with_the_methods'_highest_and_lowest_ionisation_energies": [5e-16, 5.4e-16]}, "kT = 3 eV": {"value": 3.1e-15, "with_the_methods'_highest_and_lowest_ionisation_energies": [3.1e-15, 3.3e-15]}, "kT = 5 eV": {"value": 1.7e-14, "with_the_methods'_highest_and_lowest_ionisation_energies": [1.7e-14, 1.7e-14]}, "kT = 10 eV": {"value": 7.4e-14, "with_the_methods'_highest_and_lowest_ionisation_energies": [7.4e-14, 7.5e-14]}}, "on_G₀W₀'s_levels": {"G₀W₀_levels_[binding_eV,kinetic_eV,electrons,make-up]": [[8.5, 16.5, 2, "92% Te 5p"], [10.6, 48.5, 2, "60% O 2p, 20% H 1s"], [11.6, 45.6, 2, "51% O 2p"], [12.6, 23.9, 2, "38% Te 5p, 29% H 1s"], [15.2, 45.3, 2, "47% O 2p, 27% C 2p"], [15.7, 31.9, 4, "42% C 2p, 24% H 1s"], [20.0, 25.8, 2, "47% Te 5s, 23% H 1s"], [22.5, 34.6, 2, "30% C 2s, 25% H 1s"], [30.9, 67.5, 2, "65% O 2s"], [280.7, 435.6, 2, "99% C 1s", "DFT's"], [523.1, 793.9, 2, "100% O 1s", "DFT's"]], "BEB_cross_section_Å²": {"10 eV": 0.435, "12 eV": 1.13, "15 eV": 2.47, "20 eV": 4.77, "30 eV": 7.9, "50 eV": 10.2, "70 eV": 10.5, "100 eV": 9.96, "200 eV": 7.7, "500 eV": 4.44, "1000 eV": 2.67}, "its_peak": {"eV": 66, "Å²": 10.5}, "BEB_rate_coefficient_for_Maxwellian_electrons_m³_per_s": {"kT = 2 eV": 5.7e-16, "kT = 3 eV": 3.6e-15, "kT = 5 eV": 1.9e-14, "kT = 10 eV": 8.4e-14}, "agreement": "Its first level, at 8.48 eV, is 2% below ωB97M-V's vertical ionisation energy. Its peak is 11% above that on Hartree–Fock's levels, and its rate at kT = 3 eV is 15% above theirs."}, "in_ωB97M-V": {"dipole_moment_D": 1.26, "mean_polarisability_Å³": 8.78}, "atoms_in_ωB97X-D3(BJ)_Å": "Te 0.000 0.000 0.000; H -0.540 1.570 -0.044; C 1.410 0.523 -2.448; O 0.270 -0.144 -1.927; H 1.315 1.611 -2.350; H 1.472 0.267 -3.508; H 2.331 0.205 -1.947", "run_times": ["ωB97X-D3(BJ) relaxations of a neutral species, with its vibrations, and its single points in four functionals and with spin–orbit coupling, and its ions at that structure, its Hartree–Fock orbitals and its dipole in small fields, in PySCF (7 atoms): 230 s on 4 vCPUs (AMD EPYC).", "ωB97X-D3(BJ) single points of a neutral and its cation, with the neutral's Hartree–Fock orbitals and G0W0 levels, in PySCF (7 atoms): 22 s on 4 vCPUs (AMD EPYC)."]}